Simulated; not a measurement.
{"formula": "Pr6Mg23C", "space_group": "Fm-3m", "property": "optical response and colour of a metal", "method": {"name": "r²SCAN", "program": "our DFT code", "known_error": "In our tests on 21 metals, its reflectance near 633 nm missed the measured one by 4 percentage points in the median, but by 19 to 28 in copper, TiN and AuAl₂, and in an earlier test by 38 in VN."}, "notes": ["The spectrum is that of independent particles, without local fields or spin–orbit coupling. The free electrons' damping isn't calculated, but taken as 0.1 eV. The transitions between bands are smeared by 0.1 eV, and their lifetimes, which would smooth peaks and dips, are left out.", "A reflectance is a flat surface's at normal incidence, and the colour is that of its mirror reflection in daylight. They and ε are means over polarisations. The film is free-standing and has that mean ε, and the sunlight is AM1.5G. The sphere is far smaller than the wavelength, and a value for a range is a mean over photon energy. The dip is the lowest clear local minimum from 390 to 750 nm, and its place is only rough.", "The 4f electrons of Pr are held in the core, so every transition from or to them is missing.", "The lowest plasmon is taken as the first energy at which ε₁ rises through zero with an ε₂ under 2, or under 5 if that zero is sharp. The strongest peak of energy loss can lie far higher. Over 8 eV ε₁ often grazes zero, so the plasmon can be many eV wide, and another zero could have counted. Its energy hasn't been tested against measurement.", "The remaining notes are on the crystal's structure and ground state.", "Pr is calculated as trivalent, with its 4f electrons held in the core, so their moment and levels are left out. Its PAW file is pslibrary's, regenerated with an added f projector that was set by agreement with VASP."], "values": {"unscreened_plasma_energy_of_free_electrons_eV": 1.86, "lowest_plasmon_eV": 11.12, "interband_onset_eV": null, "reflectance_percent": {"450 nm": 71, "550 nm": 62, "633 nm": 65, "650 nm": 64}, "permittivity_at_633_nm": {"ε1": -9.4, "ε2": 24}, "dip_in_reflectance": {"wavelength_nm": 700, "reflectance_percent": 62}, "interband_ε2": {"0.5 eV": 71, "0.75 eV": 86, "1 eV": 58, "1.25 eV": 41, "1.5 eV": 32, "2 eV": 23, "3 eV": 9.2, "5 eV": 2.7}, "plasmonic_quality_−ε1/ε2_at_633_nm": 0.39, "colour_CIELAB": {"L*": 84, "a*": 3, "b*": -6, "C*": 6}, "sunlight_absorbed_by_an_opaque_piece_percent": 32, "daylight_through_a_10_nm_film_percent": 20, "absorption_of_a_small_sphere_in_water_um2_per_um3": {"400 to 700 nm": 13, "700 to 1350 nm": 4.0}, "mean_interband_ε2_from_800_to_2500_nm": 59}, "structure": {"cell": {"a": 14.433}, "sites": [["Pr", "24e", 0.3157, 0, 0], ["Mg", "4a", 0, 0, 0], ["Mg", "24d", 0, 0.25, 0.25], ["Mg", "32f", 0.1207, 0.1207, 0.1207], ["Mg", "32f", 0.328, 0.328, 0.328], ["C", "4b", 0.5, 0.5, 0.5]], "relaxed_in": "r²SCAN", "starting_structure": "a measured one from the Crystallography Open Database"}, "ground_state": {"method": "r²SCAN", "program": "our DFT code", "energy_above_hull_meV_per_atom": 0, "magnetic_order_without_4f_moments": "none"}, "notes_on_the_results": {"notes": ["The mean ε₁ first rises through zero at 0.29 eV, but with an ε₂ of 104 that is too damped to count as a plasmon. The lowest zero that is sharp, or has little loss, is the plasmon at 11.12 eV.", "The mean ε₂ of the transitions between bands is already over 1 at 0.3 eV, the lowest energy that is looked at, so no onset is given. A clear window, in which it stays under 1 just above the plasmon, is looked for only where the plasmon lies under 5 eV.", "The absorption of a small sphere of it in water has no strong, clear peak between 0.5 and 5 eV, but rises to 195 μm² per μm³ by 5 eV. The sphere's plasmon needs ε₁ near −3.5 and a small ε₂."]}, "run_times": {"this_property": ["Our DFT code, r²SCAN single point with independent-particle optics (30 atoms, 5×5×5 k-mesh, 388 bands, k·p interpolation between the k-points): 58 s on 16 vCPUs (AMD EPYC)."]}}